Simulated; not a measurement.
{"formula": "CoIrPt", "space_group": "I4mm", "property": "relaxed structure and formation energy", "method": {"name": "r²SCAN", "program": "dft", "known_error": "On magnetic metals in our tests, it missed measured formation enthalpies by 0.08 eV per atom and volumes by 2% on average. Its competing phases and elements may have used any of our builds. Put on one zero, their energies agreed within 0.13 meV per atom in nine of ten, but about one magnetic run in fifty ended in another state."}, "notes": ["A learned potential took the relaxation's first steps, and DFT finished it. No distortion of lower symmetry was looked for, except any that an order of spins or orbitals brings, so the crystal may be unstable against one.", "The values with spin–orbit coupling rest on a further run, with no atom moved and the spins started along c. All the others leave it out.", "The hull is built from a list of measured and predicted phases of these elements, in the same method. Most of those were relaxed by a learned potential and then loosely by DFT, which in a few left the potential's cell as it was.", "In our tests the cohesive energies of 22 transition metals missed by 0.4 eV per atom on average, and a compound carries its elements' errors in proportion.", "The states at the Fermi level are averaged over about 0.1 eV.", "The formation energy is relative to ferromagnetic fcc Co (lower in r²SCAN than its usual form), fcc Ir and fcc Pt.", "Our list of phases has no other structure of this formula, so none was compared.", "r²SCAN puts the magnetic metals Cr, Fe and Co too low in energy beside many of their compounds, so one that has been made can seem unstable, most of all where that element is among its competing phases. In our tests, the formation energies of CoSb, Co₂P, Zr₂Co, HfCo₂, FeGe, FeSi and Cr₃Si lay about 0.1 to 0.2 eV per atom above measured ones, but those of Pt's alloys with Cr or Fe (CrPt₃, FePt, FePt₃ and Fe₃Pt) lay about as far below.", "r²SCAN can give a metal moments that are too large, or that the real one lacks, and can choose the wrong order."], "values": {"formation_energy_eV_per_atom": 0.011, "energy_above_hull_meV_per_atom": 103, "cohesive_energy_eV_per_atom": 5.83, "band_gap_eV": 0.0, "states_at_fermi_level_per_eV_per_atom": 1.1, "unenhanced_sommerfeld_coefficient_mJ_per_K2_per_mol_of_atoms": 2.58, "density_g_per_cm3": 18.2, "volume_Å3_per_atom": 13.57, "magnetic_order": "antiferromagnetic", "kind_of_order_is_decided_in_this_method": true, "net_moment_μB_per_formula_unit": 0.0, "formation_energy_with_spin_orbit_eV_per_atom": 0.006, "band_gap_with_spin_orbit_eV": 0.0, "states_at_fermi_level_with_spin_orbit_per_eV_per_atom": 1.05, "dimensions_of_bonding": 3, "is_polar": true, "nearest_neighbours_Å": {"Co–Ir": 2.57, "Co–Pt": 2.65}, "neighbours": {"Co": "4 Ir at 2.57 Å, 4 Pt at 2.65 Å and 4 Co at 2.70 Å [cuboctahedron]", "Ir": "4 Co at 2.57 Å, 4 Ir at 2.70 Å and 4 Pt at 2.79 Å [cuboctahedron]", "Pt": "4 Co at 2.65 Å, 4 Pt at 2.70 Å and 4 Ir at 2.79 Å [cuboctahedron]"}, "lowest_mixture_of_other_formulas": [{"formula": "CoPt2", "space_group": "I4/mmm", "share_of_atoms": 0.4, "formation_energy_eV_per_atom": -0.152, "structure_is_from": "Alexandria"}, {"formula": "Ir", "share_of_atoms": 0.333}, {"formula": "Co3Pt", "space_group": "P6_3/mmc", "share_of_atoms": 0.267, "formation_energy_eV_per_atom": -0.117, "structure_is_from": "the Materials Project"}], "energy_above_that_mixture_meV_per_atom": 103}, "structure": {"cell": {"a": 2.699, "c": 11.178}, "sites": [["Co", "2a", 0, 0, 0], ["Ir", "2a", 0, 0, 0.3465], ["Pt", "2a", 0, 0, 0.665]], "relaxed_in": "r²SCAN", "before_relaxation": {"source": "a calculated one from the Alexandria database", "space_group": "I4mm", "cell": {"a": 2.712, "c": 11.262}, "sites": [["Co", "2a", 0, 0, 0], ["Ir", "2a", 0, 0, 0.348], ["Pt", "2a", 0, 0, 0.6655]]}}, "run_times": {"relaxation_and_ground_state": ["The learned potential PET-OMat, first guess at the structure, which DFT may not use (3 atoms): 9 s on 4 vCPUs (AMD EPYC).", "r²SCAN single point, 9 runs: from 6 s (3 atoms, 800 k-points, spin-polarised, light settings) to 39 s (6 atoms, 400 k-points, spin-polarised, light settings) on 4 vCPUs, summing to 2.2 min.", "r²SCAN single point, 3 runs (spin-polarised): from 12 s (12 atoms, 288 k-points, light settings) to 24 s (6 atoms, 2,700 k-points) on 16 vCPUs, summing to 50 s.", "r²SCAN relaxation (3 atoms, 1,125 k-points, spin-polarised, 7 steps): 27 s on 4 vCPUs (AMD EPYC).", "r²SCAN relaxation, 3 runs (spin-polarised): from 16 s (6 atoms, 484 k-points, 7 steps) to 29 s (12 atoms, 288 k-points, 7 steps) on 16 vCPUs (AMD EPYC), summing to 74 s.", "r²SCAN single point with band energies (6 atoms, 2,700 k-points, bands at 241 k-points, spin-polarised): 27 s on 16 vCPUs (AMD EPYC).", "r²SCAN single point with density of states (6 atoms, 363 k-points, 2,904-point k-mesh for the density of states, spin-polarised): 17 s on 16 vCPUs (AMD EPYC).", "r²SCAN+SOC single point with density of states (6 atoms, 363 k-points, 2,904-point k-mesh for the density of states): 33 s on 16 vCPUs (Intel Xeon).", "Together these used 65 vCPU-minutes."]}}